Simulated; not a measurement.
{"series": "added F, on bare RuAl(110)", "what_changes": "the coverage", "about": "These values are gathered from the members' own records, and the series may have further members that aren't given here. A pair of members is compared in the methods that have both. The methods disagree on it if two put it in opposite orders, each by more than any stated margin, and it's otherwise too close to tell if one is within that margin. Signs are counted likewise. A percentage is null where the mean size is within the margin. Agreement between methods doesn't show that they're right.", "quantities": [{"quantity": "the mean energy of 1/2 F₂(g) → F(surface), in eV", "methods_and_checks": ["r²SCAN+rVV10, on the lowest structures that a search on learned potentials and DFT's relaxations found. A mean or a change counts from the starting surface. RPBE and rev-vdW-DF2 are single points on the r²SCAN+rVV10 structures and lattice, and of those only rev-vdW-DF2 has dispersion. The cell keeps the untreated lattice, so a modified layer can be strained. Energies have no zero-point, thermal or spin–orbit terms, and none is a barrier. Against measurements, r²SCAN+rVV10 overbound atoms on metals by a mean 12% of their bonds (28% for halogens), where RPBE erred by 5%, and its shifts of levels were off by 38%. Both missed our marks."], "members": [{"member": "1.0 per nm², or 1/8 for each (1×1) cell of the unreconstructed face", "note": "The added atoms lie on the surface, and break none of its back bonds. Its own record lists a doubt.", "r²SCAN+rVV10": -3.77, "RPBE": -3.11, "rev-vdW-DF2": -3.51}, {"member": "4.0 per nm², or 1/2 for each (1×1) cell of the unreconstructed face", "note": "Back bonds broken in the cell: 9. Added atoms that lie beneath a neighbour: 2. Atoms other than H, N, O, S and halogens that lie over 1.2 Å from the starting places that they best match: 1 Al (up to 3.9 Å; 1 lifted by over 1.5 Å, and at most 2.5) and 1 Ru (up to 2.5 Å). New bonds among the surface's own atoms: 4 Ru–Ru. Its own record lists a doubt.", "r²SCAN+rVV10": -3.98, "RPBE": -3.43, "rev-vdW-DF2": -3.75}, {"member": "8.0 per nm², or 1 for each (1×1) cell of the unreconstructed face", "note": "Back bonds broken in the cell: 28. Added atoms that lie beneath a neighbour: 0. Atoms other than H, N, O, S and halogens that lie over 1.2 Å from the starting places that they best match: 4 Al (up to 2.5 Å; 4 lifted by over 1.5 Å, and at most 1.7) and 4 Ru (up to 2.4 Å). With so many moved, another matching of the atoms could give far fewer broken and new bonds. New bonds among the surface's own atoms: 16 Ru–Ru. Its own record lists a doubt.", "r²SCAN+rVV10": -4.26, "RPBE": -3.7, "rev-vdW-DF2": -4.09}, {"member": "12.0 per nm², or 3/2 for each (1×1) cell of the unreconstructed face", "note": "Back bonds broken in the cell: 25. Added atoms that lie beneath a neighbour: 0. Atoms other than H, N, O, S and halogens that lie over 1.2 Å from the starting places that they best match: 4 Al (up to 3.1 Å; 4 lifted by over 1.5 Å, and at most 2.1) and 4 Ru (up to 2.5 Å). With so many moved, another matching of the atoms could give far fewer broken and new bonds. New bonds among the surface's own atoms: 16 Ru–Ru and 1 Al–Al. Its own record lists a doubt.", "r²SCAN+rVV10": -4.31, "RPBE": -3.76, "rev-vdW-DF2": -4.08}, {"member": "16.0 per nm², or 2 for each (1×1) cell of the unreconstructed face", "note": "Back bonds broken in the cell: 36. Added atoms that lie beneath a neighbour: 8. Atoms other than H, N, O, S and halogens that lie over 1.2 Å from the starting places that they best match: 4 Al (up to 4.1 Å; 4 lifted by over 1.5 Å, and at most 3.5) and 4 Ru (up to 2.5 Å). With so many moved, another matching of the atoms could give far fewer broken and new bonds. New bonds among the surface's own atoms: 14 Ru–Ru. Its own record lists a doubt.", "r²SCAN+rVV10": -4.28, "RPBE": -3.73, "rev-vdW-DF2": -4.03}, {"member": "23.9 per nm², or 3 for each (1×1) cell of the unreconstructed face", "note": "Back bonds broken in the cell: 50. Added atoms that lie beneath a neighbour: 10. Atoms other than H, N, O, S and halogens that lie over 1.2 Å from the starting places that they best match: 6 Al (up to 4.6 Å; 6 lifted by over 1.5 Å, and at most 3.7) and 4 Ru (up to 2.4 Å). With so many moved, another matching of the atoms could give far fewer broken and new bonds. New bonds among the surface's own atoms: 20 Ru–Ru. Its own record lists a doubt.", "r²SCAN+rVV10": -4.25, "RPBE": -3.66, "rev-vdW-DF2": -3.99}], "agreement": {"margin": 0.03, "all methods": {"on_each_member's_sign": {"agree": 6, "disagree": 0}, "on_each_pair's_order": {"agree": 10, "disagree": 0, "too_close_to_tell": 5}}, "RPBE against r²SCAN+rVV10": {"on_each_member's_sign": {"agree": 6, "disagree": 0}, "on_each_pair's_order": {"agree": 11, "disagree": 0, "too_close_to_tell": 4}, "mean_difference": 0.577, "mean_absolute_difference_as_percent_of_the_mean_size": 13.9, "mean_absolute_difference_in_changes_between_members_as_percent_of_their_mean_size": 18.8}, "rev-vdW-DF2 against r²SCAN+rVV10": {"on_each_member's_sign": {"agree": 6, "disagree": 0}, "on_each_pair's_order": {"agree": 10, "disagree": 0, "too_close_to_tell": 5}, "mean_difference": 0.233, "mean_absolute_difference_as_percent_of_the_mean_size": 5.6, "mean_absolute_difference_in_changes_between_members_as_percent_of_their_mean_size": 15.5}}}, {"quantity": "the change of the work function, in eV", "methods_and_checks": [{"for": ["1.0 per nm², or 1/8 for each (1×1) cell of the unreconstructed face"], "about": "r²SCAN+rVV10, on the lowest structures that a search on learned potentials and DFT's relaxations found. A mean or a change counts from the starting surface. RPBE and rev-vdW-DF2 are single points on the r²SCAN+rVV10 structures and lattice, and of those only rev-vdW-DF2 has dispersion. The cell keeps the untreated lattice, so a modified layer can be strained. Energies have no zero-point, thermal or spin–orbit terms, and none is a barrier. Against measurements, r²SCAN+rVV10 overbound atoms on metals by a mean 12% of their bonds (28% for halogens), where RPBE erred by 5%, and its shifts of levels were off by 38%. Both missed our marks."}, {"for": ["4.0 per nm², or 1/2 for each (1×1) cell of the unreconstructed face", "8.0 per nm², or 1 for each (1×1) cell of the unreconstructed face", "12.0 per nm², or 3/2 for each (1×1) cell of the unreconstructed face", "16.0 per nm², or 2 for each (1×1) cell of the unreconstructed face", "23.9 per nm², or 3 for each (1×1) cell of the unreconstructed face"], "about": "r²SCAN+rVV10, on the lowest structures that a search on learned potentials and DFT's relaxations found. A mean or a change counts from the starting surface. RPBE and rev-vdW-DF2 are single points on the r²SCAN+rVV10 structures and lattice, and of those only rev-vdW-DF2 has dispersion. The cell keeps the untreated lattice, so a modified layer can be strained. Energies have no zero-point, thermal or spin–orbit terms, and none is a barrier. Against measurements, r²SCAN+rVV10 overbound atoms on metals by a mean 12% of their bonds (28% for halogens), where RPBE erred by 5%, and its shifts of levels were off by 38%. Both missed our marks. A rebuilt layer's shift of levels depends on the structure that its search ended in, which all the methods share. In 76 such layers a second search moved it by a mean 22% (0.24 eV) in r²SCAN+rVV10, and by up to 2 eV, with a change of sign. It moved 78 plain overlayers' shifts by a mean 4%, and seven of those by 0.05 to 0.5 eV."}], "members": [{"member": "1.0 per nm², or 1/8 for each (1×1) cell of the unreconstructed face", "note": "Its own record lists a doubt.", "r²SCAN+rVV10": 0.13, "RPBE": 0.13, "rev-vdW-DF2": 0.14}, {"member": "4.0 per nm², or 1/2 for each (1×1) cell of the unreconstructed face", "note": "Its own record lists a doubt.", "r²SCAN+rVV10": 0.33, "RPBE": 0.36, "rev-vdW-DF2": 0.37}, {"member": "8.0 per nm², or 1 for each (1×1) cell of the unreconstructed face", "note": "Its own record lists a doubt.", "r²SCAN+rVV10": -0.41, "RPBE": -0.33, "rev-vdW-DF2": -0.33}, {"member": "12.0 per nm², or 3/2 for each (1×1) cell of the unreconstructed face", "note": "Its own record lists a doubt.", "r²SCAN+rVV10": 0.36, "RPBE": 0.38, "rev-vdW-DF2": 0.36}, {"member": "16.0 per nm², or 2 for each (1×1) cell of the unreconstructed face", "note": "Its own record lists a doubt.", "r²SCAN+rVV10": 1.14, "RPBE": 1.25, "rev-vdW-DF2": 1.26}, {"member": "23.9 per nm², or 3 for each (1×1) cell of the unreconstructed face", "note": "Its own record lists a doubt.", "r²SCAN+rVV10": 1.57, "RPBE": 1.56, "rev-vdW-DF2": 1.56}], "agreement": {"margin": 0.03, "all methods": {"on_each_member's_sign": {"agree": 6, "disagree": 0}, "on_each_pair's_order": {"agree": 14, "disagree": 0, "too_close_to_tell": 1}}, "RPBE against r²SCAN+rVV10": {"on_each_member's_sign": {"agree": 6, "disagree": 0}, "on_each_pair's_order": {"agree": 14, "disagree": 0, "too_close_to_tell": 1}, "mean_difference": 0.0383, "mean_absolute_difference_as_percent_of_the_mean_size": 6.3, "mean_absolute_difference_in_changes_between_members_as_percent_of_their_mean_size": 6.6}, "rev-vdW-DF2 against r²SCAN+rVV10": {"on_each_member's_sign": {"agree": 6, "disagree": 0}, "on_each_pair's_order": {"agree": 14, "disagree": 0, "too_close_to_tell": 1}, "mean_difference": 0.04, "mean_absolute_difference_as_percent_of_the_mean_size": 6.6, "mean_absolute_difference_in_changes_between_members_as_percent_of_their_mean_size": 7.1}}}, {"quantity": "the energy to take off Ru(g), in eV", "methods_and_checks": ["r²SCAN+rVV10. Each value is one local removal from the lowest structure that a search found, with ligands from within 5 Å. What stays behind was only relaxed, so a value is an upper bound, and can jump by several eV between members with the atom that was within reach and how well its hole heals. All the methods share those structures, so their agreement doesn't make such a jump a trend in etching. None has been checked against a measurement. RPBE and rev-vdW-DF2 are single points on the r²SCAN+rVV10 structures and lattice, and of those only rev-vdW-DF2 has dispersion. The cell keeps the untreated lattice, so a modified layer can be strained. Energies have no zero-point, thermal or spin–orbit terms, and none is a barrier."], "members": [{"member": "1.0 per nm², or 1/8 for each (1×1) cell of the unreconstructed face", "note": "Bonds cut: 6 Al–Ru and 1 Ru–F. Its own record lists a doubt.", "r²SCAN+rVV10": 6.73, "RPBE": 6.06, "rev-vdW-DF2": 7.12}, {"member": "12.0 per nm², or 3/2 for each (1×1) cell of the unreconstructed face", "note": "Bonds cut: 4 Ru–Ru and 1 Ru–F. Its own record lists a doubt.", "r²SCAN+rVV10": 7.65, "RPBE": 6.82, "rev-vdW-DF2": 8.02}, {"member": "16.0 per nm², or 2 for each (1×1) cell of the unreconstructed face", "note": "Bonds cut: 4 Ru–Ru and 1 Ru–F. Its own record lists a doubt.", "r²SCAN+rVV10": 6.74, "RPBE": 5.87, "rev-vdW-DF2": 7.07}, {"member": "23.9 per nm², or 3 for each (1×1) cell of the unreconstructed face", "note": "Bonds cut: 4 Ru–Ru, 2 Al–Ru and 1 Ru–F. Its own record lists a doubt.", "r²SCAN+rVV10": 6.32, "RPBE": 5.57, "rev-vdW-DF2": 6.83}], "agreement": {"margin": 0.03, "all methods": {"on_each_member's_sign": {"agree": 4, "disagree": 0}, "on_each_pair's_order": {"agree": 5, "disagree": 0, "too_close_to_tell": 1}}, "RPBE against r²SCAN+rVV10": {"on_each_member's_sign": {"agree": 4, "disagree": 0}, "on_each_pair's_order": {"agree": 5, "disagree": 0, "too_close_to_tell": 1}, "mean_difference": -0.78, "mean_absolute_difference_as_percent_of_the_mean_size": 11.4, "mean_absolute_difference_in_changes_between_members_as_percent_of_their_mean_size": 17.0}, "rev-vdW-DF2 against r²SCAN+rVV10": {"on_each_member's_sign": {"agree": 4, "disagree": 0}, "on_each_pair's_order": {"agree": 5, "disagree": 0, "too_close_to_tell": 1}, "mean_difference": 0.4, "mean_absolute_difference_as_percent_of_the_mean_size": 5.8, "mean_absolute_difference_in_changes_between_members_as_percent_of_their_mean_size": 14.0}}}, {"quantity": "the energy to take off AlF₃(g), in eV", "methods_and_checks": ["r²SCAN+rVV10. Each value is one local removal from the lowest structure that a search found, with ligands from within 5 Å. What stays behind was only relaxed, so a value is an upper bound, and can jump by several eV between members with the atom that was within reach and how well its hole heals. All the methods share those structures, so their agreement doesn't make such a jump a trend in etching. None has been checked against a measurement. RPBE and rev-vdW-DF2 are single points on the r²SCAN+rVV10 structures and lattice, and of those only rev-vdW-DF2 has dispersion. The cell keeps the untreated lattice, so a modified layer can be strained. Energies have no zero-point, thermal or spin–orbit terms, and none is a barrier."], "members": [{"member": "4.0 per nm², or 1/2 for each (1×1) cell of the unreconstructed face", "note": "Bonds cut: 2 Al–F. It had 3 of its 3 ligands already. Its own record lists a doubt.", "r²SCAN+rVV10": 2.21, "RPBE": 1.12, "rev-vdW-DF2": 1.86}, {"member": "8.0 per nm², or 1 for each (1×1) cell of the unreconstructed face", "note": "Bonds cut: 3 Al–F and 2 Al–Ru. It had 3 of its 3 ligands already. Its own record lists a doubt.", "r²SCAN+rVV10": 4.22, "RPBE": 2.89, "rev-vdW-DF2": 3.76}, {"member": "12.0 per nm², or 3/2 for each (1×1) cell of the unreconstructed face", "note": "Bonds cut: 3 Al–F, 1 Ru–F and 2 Al–Ru. It had 3 of its 3 ligands already. Its own record lists a doubt.", "r²SCAN+rVV10": 3.64, "RPBE": 1.99, "rev-vdW-DF2": 3.16}, {"member": "16.0 per nm², or 2 for each (1×1) cell of the unreconstructed face", "note": "Bonds cut: 2 Al–F. It had 3 of its 3 ligands already. Its own record lists a doubt.", "r²SCAN+rVV10": 2.88, "RPBE": 1.7, "rev-vdW-DF2": 2.35}, {"member": "23.9 per nm², or 3 for each (1×1) cell of the unreconstructed face", "note": "Bonds cut: 3 Al–F and 1 Ru–F. It had 3 of its 3 ligands already. Its own record lists a doubt.", "r²SCAN+rVV10": 3.53, "RPBE": 1.67, "rev-vdW-DF2": 2.87}], "agreement": {"margin": 0.03, "all methods": {"on_each_member's_sign": {"agree": 5, "disagree": 0}, "on_each_pair's_order": {"agree": 9, "disagree": 0, "too_close_to_tell": 1}}, "RPBE against r²SCAN+rVV10": {"on_each_member's_sign": {"agree": 5, "disagree": 0}, "on_each_pair's_order": {"agree": 9, "disagree": 0, "too_close_to_tell": 1}, "mean_difference": -1.42, "mean_absolute_difference_as_percent_of_the_mean_size": 43.1, "mean_absolute_difference_in_changes_between_members_as_percent_of_their_mean_size": 42.1}, "rev-vdW-DF2 against r²SCAN+rVV10": {"on_each_member's_sign": {"agree": 5, "disagree": 0}, "on_each_pair's_order": {"agree": 10, "disagree": 0}, "mean_difference": -0.496, "mean_absolute_difference_as_percent_of_the_mean_size": 15.0, "mean_absolute_difference_in_changes_between_members_as_percent_of_their_mean_size": 14.4}}}, {"quantity": "the energy to take off RuF₅(g), in eV", "methods_and_checks": ["r²SCAN+rVV10. Each value is one local removal from the lowest structure that a search found, with ligands from within 5 Å. What stays behind was only relaxed, so a value is an upper bound, and can jump by several eV between members with the atom that was within reach and how well its hole heals. All the methods share those structures, so their agreement doesn't make such a jump a trend in etching. None has been checked against a measurement. RPBE and rev-vdW-DF2 are single points on the r²SCAN+rVV10 structures and lattice, and of those only rev-vdW-DF2 has dispersion. The cell keeps the untreated lattice, so a modified layer can be strained. Energies have no zero-point, thermal or spin–orbit terms, and none is a barrier."], "members": [{"member": "8.0 per nm², or 1 for each (1×1) cell of the unreconstructed face", "note": "Bonds cut: 10 Al–F, 4 Ru–Ru and 2 Al–Ru. It had none of its 5 ligands, and took 5 from other atoms. Its own record lists a doubt.", "r²SCAN+rVV10": 14.32, "RPBE": 12.41, "rev-vdW-DF2": 14.16}, {"member": "12.0 per nm², or 3/2 for each (1×1) cell of the unreconstructed face", "note": "Bonds cut: 6 Al–F, 3 Ru–F, 6 Al–Ru and 3 Ru–Ru. It had none of its 5 ligands, and took 5 from other atoms. Its own record lists a doubt.", "r²SCAN+rVV10": 14.28, "RPBE": 11.94, "rev-vdW-DF2": 13.75}, {"member": "16.0 per nm², or 2 for each (1×1) cell of the unreconstructed face", "note": "Bonds cut: 4 Ru–Ru, 6 Al–F and 1 Ru–F. It had none of its 5 ligands, and took 5 from other atoms. Its own record lists a doubt.", "r²SCAN+rVV10": 12.09, "RPBE": 10.09, "rev-vdW-DF2": 11.58}, {"member": "23.9 per nm², or 3 for each (1×1) cell of the unreconstructed face", "note": "Bonds cut: 5 Ru–Ru, 3 Ru–F and 7 Al–F. It had 1 of its 5 ligands, but by the net change it left 1 of those behind, and took 5 from other atoms. Its own record lists a doubt.", "r²SCAN+rVV10": 12.35, "RPBE": 9.29, "rev-vdW-DF2": 11.61}], "agreement": {"margin": 0.03, "all methods": {"on_each_member's_sign": {"agree": 4, "disagree": 0}, "on_each_pair's_order": {"agree": 5, "disagree": 1}}, "RPBE against r²SCAN+rVV10": {"on_each_member's_sign": {"agree": 4, "disagree": 0}, "on_each_pair's_order": {"agree": 5, "disagree": 1}, "mean_difference": -2.33, "mean_absolute_difference_as_percent_of_the_mean_size": 17.6, "mean_absolute_difference_in_changes_between_members_as_percent_of_their_mean_size": 44.0}, "rev-vdW-DF2 against r²SCAN+rVV10": {"on_each_member's_sign": {"agree": 4, "disagree": 0}, "on_each_pair's_order": {"agree": 5, "disagree": 0, "too_close_to_tell": 1}, "mean_difference": -0.485, "mean_absolute_difference_as_percent_of_the_mean_size": 3.7, "mean_absolute_difference_in_changes_between_members_as_percent_of_their_mean_size": 20.4}}}]}